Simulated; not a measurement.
{"formula": "Ca[B(OH)4]2·2H2O", "space_group": "P2/c", "property": "band gap", "method": {"name": "HSE06, without phonons or spin–orbit coupling, but for the values that name the coupling", "program": "dft"}, "structure": {"cell": {"a": 7.819, "b": 6.522, "c": 7.876, "beta": 104.43}, "sites": [["Ca", "2e", 0, 0.033, 0.25], ["H", "4g", 0.085, 0.3406, 0.0135], ["H", "4g", 0.2161, 0.4803, 0.2495], ["H", "4g", 0.3391, 0.1623, 0.8077], ["H", "4g", 0.3554, 0.2313, 0.4148], ["H", "4g", 0.3672, 0.3278, 0.0788], ["H", "4g", 0.3764, 0.0897, 0.1001], ["B", "4g", 0.1846, 0.2733, 0.5705], ["O", "4g", 0.0078, 0.225, 0.9646], ["O", "4g", 0.2286, 0.4817, 0.6336], ["O", "4g", 0.2279, 0.2532, 0.4007], ["O", "4g", 0.2718, 0.1129, 0.6931], ["O", "4g", 0.421, 0.2046, 0.0422]], "relaxed_in": "r²SCAN+rVV10", "starting_structure": "a measured one from the Crystallography Open Database"}, "values": {"band_gap_eV": 7.52, "gap_type": "direct", "valence_top_at": "Γ", "conduction_bottom_at": "Γ", "least_direct_gap_eV": 7.52, "band_gap_with_spin_orbit_eV": 7.52}, "ground_state": {"method": "r²SCAN+rVV10", "program": "dft", "energy_above_hull_meV_per_atom": 3, "band_gap_eV": 6.12, "magnetic_order": "none"}, "notes_on_the_results": {"notes": ["Spin–orbit coupling doesn't change the gap in r²SCAN on this structure, and so is taken not to change HSE06's.", "The remaining notes are on the crystal's structure and ground state.", "Its volume ends 6% smaller than in the measured structure from which it began. The calculation leaves out thermal and zero-point expansion."], "on_the_method": {"known_error": "In our tests on 19 crystals other than halides to which it gave over 6 eV, HSE06 missed the measured gap, mostly an edge of absorption, by 0.65 eV on average, and was usually too narrow."}}, "run_times": {"this_property": ["HSE06 single point with band energies (50 atoms, 18 k-points, bands at 7 k-points): 33 s on 16 vCPUs (AMD EPYC).", "r²SCAN single point (50 atoms, 24 k-points): 19 s on 4 vCPUs (AMD EPYC).", "r²SCAN single point (50 atoms, 90 k-points): 12 s on 16 vCPUs (AMD EPYC).", "r²SCAN single point with band energies, 2 runs (50 atoms, 24 k-points): 9 s (bands at 21 k-points) and 23 s (bands at 84 k-points) on 16 vCPUs (AMD EPYC).", "r²SCAN+SOC single point with band energies (50 atoms, 24 k-points, with a search for the band edges over many further k-points): 21 s on 16 vCPUs (AMD EPYC).", "Together these used 27 vCPU-minutes.", "Of these, the runs added for a study of the band edges with spin–orbit coupling (methods run: r²SCAN, r²SCAN+SOC) used 19 vCPU-minutes.", "A calculation may also rest on runs that weren't added for it."]}}